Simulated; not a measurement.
{"formula": "GdAgGe", "space_group": "P-62m", "property": "sound speeds, the Debye temperature, and rough estimates of the thermal conductivity", "method": {"name": "Christoffel's equation for sound, starting from the crystal as relaxed in vdW-DF3-opt2", "program": "VASP 6.6.1", "run_in": "vdW-DF3-opt2", "by_quantity": ["Debye temperature, longitudinal speed of sound, transverse speed of sound: vdW-DF3-opt2, from the elastic constants"], "in_general": "The elastic constants, from strained cells in the ground state's own method, give the speeds and the Debye temperature. Cahill's model gives the conductivity of a glass, and Slack's formula a rough one for the crystal, with no scattering calculated and the anharmonicity guessed from Poisson's ratio. In our test on 51 measured crystals, with r²SCAN's elastic constants, Slack's was typically off by a factor of 2.6, either way. The ground state's own program gives the stresses. Our own scripts fit the elastic constants to them, and apply the published formulas."}, "structure": {"cell": {"a": 7.166, "c": 4.223}, "sites": [["Gd", "3f", 0.4155, 0, 0], ["Ag", "3g", 0.7497, 0, 0.5], ["Ge", "1a", 0, 0, 0], ["Ge", "2d", "1/3", "2/3", 0.5]], "relaxed_in": "vdW-DF3-opt2", "starting_structure": "a measured one from the Crystallography Open Database"}, "values": {"longitudinal_sound_speed_of_a_polycrystal_in_km/s": 4.11, "shear_sound_speed_of_a_polycrystal_in_km/s": 2.35, "Debye_mean_of_the_sound_speeds_in_km/s": 2.6, "highest_sound_speed_in_any_direction_in_km/s": 4.28, "lowest_sound_speed_in_any_direction_in_km/s": 2.09, "acoustic_impedance_of_a_polycrystal_in_MRayl": 36.8, "Debye_temperature_from_the_elastic_constants_in_K": 281, "least_lattice_thermal_conductivity_at_300_K_by_Cahill's_model_in_W/(m_K)": 0.61, "lattice_thermal_conductivity_at_300_K_by_Slack's_formula_in_W/(m_K)": null}, "notes_on_the_results": {"notes": ["Sound, from the elastic constants by VASP's vdW-DF3-opt2: in a polycrystal 4.11 km/s lengthwise and 2.35 in shear, from a bulk modulus of 85.4 GPa, a shear modulus of 49.4 GPa and a density of 8.96 g/cm³. Its acoustic impedance is 36.8 MRayl.", "The three waves' speeds in km/s are 3.94, 2.64 and 2.25 along a; 4.00, 2.64 and 2.64 along c. Over all directions they range from 2.09 to 4.28.", "Debye temperature: 281 K, from a mean speed of 2.60 km/s, which is over the single crystal's directions and weights the slowest waves most.", "Cahill's model gives 0.61 W/(m K) at 300 K for the conductivity that its lattice would have as a glass, which is roughly the least that it could have.", "In vdW-DF3-opt2 it is a metal, whose electrons carry and scatter heat, so Slack's estimate is left out."]}, "run_times": {"this_calculation": ["The learned potential PET-OMat, finite-difference Hessian to precondition DFT's relaxation, 5 runs (9 atoms): 12 to 13 s each on 4 vCPUs (Intel Xeon), summing to 63 s.", "VASP, vdW-DF3-opt2 relaxation in a fixed cell for the elastic constants, 5 runs (9 atoms, 896 k-points, spin-polarised): from 12 min (2 steps) to 1.9 h (3 steps) on 16 vCPUs, summing to 4.6 h.", "Together these used 74 vCPU-hours."]}}